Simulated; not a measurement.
{"subject": "Diffusion of Cu along the Σ17 (530)[001] symmetric tilt boundary of Mo (bcc)", "series": ["Solutes and the host's own atoms diffusing along the Σ17 (530)[001] symmetric tilt boundary of Mo (bcc), in which the moving element changes", "Diffusion of Cu along grain boundaries of Mo (bcc), in which the boundary changes", "Diffusion of Cu along the Σ17 (530)[001] symmetric tilt boundary of metals, in which the host changes"], "method": "Plane-wave PAW r²SCAN, at a cutoff of 450 eV, with no spin–orbit coupling, zero-point energy, tunnelling or entropy. The periodic cell has 144 sites and one defect, 9.5 Å from its images. Its size is fixed, as are the atoms at its second boundary, 13.2 Å away. The perfect crystal's cell has 128 sites, and meshes that are about as dense. A learned potential proposed the defect's forms and the hops between them, some of several atoms at once, within about 4.5 Å of the boundary. An optimiser of ours then relaxed on r²SCAN's forces the forms that might be lowest, and the forms and saddles of the lowest routes, aiming at 0.03 eV/Å, on 4 k-points and with a Gaussian smearing of 0.25 eV. Those runs had no spin. It passed by those of the host's hops that the potential, corrected by the case's DFT results, put about 0.3 eV or more under their route's top. Hops in which atoms pass from site to site in a ring round the cell were left out. Each relaxed hop was traced from end to end, in steps that move no atom by more than about 1 Å, so a short one may have no points but its ends and its top. No frequencies were calculated. Each energy is a single point on 25 k-points, with a search for lower electronic states, extrapolated from a smearing of 0.15 eV. There the program solves a few k-points and interpolates to the rest, and the search's trials take a coarser mesh. The other methods are such single points on r²SCAN's deciding structures, on 25 k-points, scaled to their own volume of Mo: PBEsol (360 eV, lengths × 0.9932) and RPBE (360 eV, lengths × 1.008). Lengths, charges and moments are r²SCAN's. A route is a chain of hops that carries Cu on without end, at least partly along the named direction, and its migration barrier is its highest point over that defect's lowest form. A guest and its vacancy or extra atom travel together, within about half the cell's width, so routes on which they part are left out. Each activation energy counts from the lowest state in its own cell, so where the boundary binds the mover it can have a higher one than the crystal and still carry more. An activation energy adds the cost of forming that defect from the lowest state of Cu in the same cell, with the host's atoms taken from or given to the perfect crystal.", "known_errors": "In random cases without a gap, a second search, twice as hard and on another potential, changed the easiest direction's value by 0.03 eV on average (2% of the mean value), and by over 0.1 eV in 4 of 32, and the other direction's by 0.02 eV on average (1% of the mean value), and by over 0.1 eV in 3 of 32. In tests, mostly of metals' grain boundaries, a new search in a cell of about twice the area changed the easiest direction's value by 0.15 eV on average (8% of the mean value), and by over 0.1 eV in 7 of 12, and the other direction's by 0.13 eV on average (6% of the mean value), and by over 0.1 eV in 3 of 11. One ordered boundary or interface at 0 K isn't a real one, which is more disordered and has many routes.", "lab_check": "This sort missed its lab check, of activation energies in metals. Differences between guests in one metal were off by 0.41 eV, or 148% of their measured size. Differences between metals' self-diffusion were off by 0.50 eV, or 54% of their measured size. Most guests' measurements are of the triple product, which includes segregation, and were compared with the route's top over the guest in the perfect crystal. The median of three of our higher-energy boundaries stood for a polycrystal. Each was taken in its easiest direction, though a real polycrystal needs the harder ones too.", "clean_boundary": {"method": "r²SCAN", "crystal": "bcc", "sigma": 17, "disorientation_deg": 28.07, "energy_J_m2": 2.053, "excess_volume_A": 0.22, "work_of_separation_J_m2": 4.55, "roomiest_hole_radius_A": 2.0, "roomiest_hole_radius_in_the_bulk_A": 1.76, "repeat_in_coincidence_cells": 1, "found_by": "A search of 2,924 trials on interatomic potentials, ranked by the learned PET-MAD, varied the grains' slide, the boundary's number of atoms and its repeat, at the crystal's composition. r²SCAN relaxed the lowest candidates, and this is the lowest of those that ended soundly, or the simplest that ties with it."}, "doubts": ["Some of these results are doubtful; see the notes after them."], "in_the_perfect_crystal": [{"defect": "Cu on a site", "searched": {"PET-MAD": {"starts": 5, "forms": 1}, "r²SCAN": {"forms": 1}}, "forms": [{"form": "A", "Cu": {"neighbours_A": {"Mo": [2.74, 2.74, 2.75, 2.75, 2.75, 2.75, 2.75, 2.75, 3.1, 3.1, 3.1, 3.1, 3.1, 3.1]}, "next_atom_beyond_those_A": 4.45, "Voronoi_volume_A3": 15.7, "from_the_nearest_Mo_site_A": 0.0, "Bader_charge_e": -0.36}, "over_the_lowest_form_eV": {"r²SCAN": 0.0}}], "lowest_form_over_the_lowest_state_of_Cu_here_eV": {"r²SCAN": 0.0, "PBEsol": 0.0, "RPBE": 0.0}}, {"defect": "Cu in place of Mo, with one Mo vacancy", "searched": {"PET-MAD": {"starts": 25, "forms": 7, "paths": 16}, "r²SCAN": {"forms": 2, "paths": 2, "further_tops_looked_at": 1}}, "forms": [{"form": "A", "Cu": {"neighbours_A": {"Mo": [2.71, 2.71, 2.71, 2.76, 2.76, 2.76, 2.85, 3.02, 3.02, 3.02, 3.17, 3.17, 3.17]}, "next_atom_beyond_those_A": 4.34, "Voronoi_volume_A3": 17.2, "from_the_nearest_Mo_site_A": 0.11, "Bader_charge_e": -0.36}, "emptiest_Mo_site_before_it_was_emptied": {"neighbours_A": {"Mo": [2.73, 2.73, 2.73, 2.73, 2.73, 2.73, 2.73, 2.73, 3.15, 3.15, 3.15, 3.15, 3.15, 3.15]}, "next_atom_beyond_those_A": 4.46, "Voronoi_volume_A3": 15.6}, "nearest_atom_to_that_site_now_A": 2.61, "Cu_to_that_A": 2.61, "over_the_lowest_form_eV": {"r²SCAN": 0.0}}, {"form": "B", "Cu": {"neighbours_A": {"Mo": [2.73, 2.73, 2.73, 2.73, 2.74, 2.74, 2.74, 2.75, 3.09, 3.09, 3.09, 3.09, 3.11]}, "next_atom_beyond_those_A": 4.43, "Voronoi_volume_A3": 15.9, "from_the_nearest_Mo_site_A": 0.0, "Bader_charge_e": -0.45}, "emptiest_Mo_site_before_it_was_emptied": {"neighbours_A": {"Mo": [2.73, 2.73, 2.73, 2.73, 2.73, 2.73, 2.73, 2.73, 3.15, 3.15, 3.15, 3.15, 3.15, 3.15]}, "next_atom_beyond_those_A": 4.46, "Voronoi_volume_A3": 15.6}, "nearest_atom_to_that_site_now_A": 2.71, "Cu_to_that_A": 3.15, "over_the_lowest_form_eV": {"r²SCAN": 0.34}}], "lowest_form_over_the_lowest_state_of_Cu_here_eV": {"r²SCAN": 2.88, "PBEsol": 2.83, "RPBE": 2.59}, "main_hops": [{"hop": 1, "between_forms": ["A", "A"], "atoms_that_move_A": [["Cu", 2.5]], "Cu_at_the_top": {"neighbours_A": {"Mo": [2.63, 2.63, 2.63, 2.63, 2.63, 2.63]}, "next_atom_beyond_those_A": 3.38, "Voronoi_volume_A3": 19.0, "Bader_charge_e": -0.28}, "top_over_its_two_ends_eV": {"r²SCAN": [0.58, 0.58]}, "top_over_the_lowest_form_eV": {"r²SCAN": 0.58}}, {"hop": 2, "between_forms": ["A", "B"], "atoms_that_move_A": [["Mo", 2.65]], "Mo_at_the_top": {"neighbours_A": {"Mo": [2.6, 2.61, 2.71, 2.71, 2.71], "Cu": [2.65]}, "next_atom_beyond_those_A": 3.18, "Voronoi_volume_A3": 19.1, "Bader_charge_e": 0.17}, "top_over_its_two_ends_eV": {"r²SCAN": [1.35, 1.01]}, "top_over_the_lowest_form_eV": {"r²SCAN": 1.35}}], "lowest_route_in_any_direction": {"hops_in_a_repeat": 5, "repeat_A": 2.74, "highest_hop": 2, "migration_barrier_eV": {"r²SCAN": 1.35, "PBEsol": 1.23, "RPBE": 1.21}}}, {"defect": "Cu as an interstitial, or on a site beside an interstitial Mo atom", "searched": {"PET-MAD": {"starts": 68, "forms": 6, "paths": 140}, "r²SCAN": {"forms": 2, "paths": 15, "further_tops_looked_at": 6}}, "forms": [{"form": "A", "Cu": {"neighbours_A": {"Mo": [2.21, 2.22, 2.22, 2.22, 2.8, 2.82, 2.82, 2.83]}, "next_atom_beyond_those_A": 3.63, "Voronoi_volume_A3": 12.6, "from_the_nearest_Mo_site_A": 1.75, "Bader_charge_e": -0.69}, "over_the_lowest_form_eV": {"r²SCAN": 0.0}}], "lowest_form_over_the_lowest_state_of_Cu_here_eV": {"r²SCAN": 5.48, "PBEsol": 5.53, "RPBE": 5.32}, "main_hops": [{"hop": 1, "between_forms": ["A", "A"], "atoms_that_move_A": [["Cu", 4.04]], "Cu_at_the_top": {"neighbours_A": {"Mo": [2.17, 2.19, 2.23, 2.43, 2.43, 2.74]}, "next_atom_beyond_those_A": 3.13, "Voronoi_volume_A3": 12.7, "Bader_charge_e": -0.72}, "top_over_its_two_ends_eV": {"r²SCAN": [0.13, 0.13]}, "top_over_the_lowest_form_eV": {"r²SCAN": 0.13}}], "lowest_route_in_any_direction": {"hops_in_a_repeat": 2, "repeat_A": 6.3, "highest_hop": 1, "migration_barrier_eV": {"r²SCAN": 0.13, "PBEsol": 0.13, "RPBE": 0.13}}}], "at_the_boundary": [{"defect": "Cu on a site", "searched": {"PET-MAD": {"starts": 24, "forms": 8}, "r²SCAN": {"forms": 1}}, "forms": [{"form": "A", "Cu": {"height_A": 0.54, "neighbours_A": {"Mo": [2.47, 2.47, 2.65, 2.68, 2.82, 2.83, 2.91, 2.93, 3.01, 3.02, 3.06]}, "next_atom_beyond_those_A": 3.25, "Voronoi_volume_A3": 15.6, "from_the_nearest_Mo_site_A": 0.23, "Bader_charge_e": -0.54}, "over_the_lowest_form_eV": {"r²SCAN": 0.0}}], "lowest_form_over_the_lowest_state_of_Cu_here_eV": {"r²SCAN": 0.0, "PBEsol": 0.0, "RPBE": 0.0}}, {"defect": "Cu in place of Mo, with one Mo vacancy", "searched": {"PET-MAD": {"starts": 284, "forms": 262, "paths": 887}, "r²SCAN": {"forms": 35, "paths": 13, "further_tops_looked_at": 44}}, "forms": [{"form": "A", "Cu": {"height_A": 0.5, "neighbours_A": {"Mo": [2.43, 2.43, 2.6, 2.69, 2.77, 2.81, 2.9, 2.9, 2.93, 2.94, 3.07]}, "next_atom_beyond_those_A": 3.94, "Voronoi_volume_A3": 15.1, "from_the_nearest_Mo_site_A": 0.35, "Bader_charge_e": -0.63}, "emptiest_Mo_site_before_it_was_emptied": {"height_A": 0.52, "neighbours_A": {"Mo": [2.45, 2.52, 2.68, 2.74, 2.75, 2.79, 2.9, 2.99, 3.07, 3.15, 3.15, 3.2]}, "next_atom_beyond_those_A": 3.53, "Voronoi_volume_A3": 15.9}, "nearest_atom_to_that_site_now_A": 2.04, "Cu_to_that_A": 3.4, "over_the_lowest_form_eV": {"r²SCAN": 0.0}}, {"form": "B", "Cu": {"height_A": 0.6, "neighbours_A": {"Mo": [2.42, 2.43, 2.61, 2.68, 2.75, 2.81, 2.85, 2.95, 2.99, 2.99, 3.0]}, "next_atom_beyond_those_A": 3.88, "Voronoi_volume_A3": 15.1, "from_the_nearest_Mo_site_A": 0.25, "Bader_charge_e": -0.63}, "emptiest_Mo_site_before_it_was_emptied": {"height_A": 0.52, "neighbours_A": {"Mo": [2.45, 2.52, 2.68, 2.74, 2.75, 2.79, 2.9, 2.99, 3.07, 3.15, 3.15, 3.2]}, "next_atom_beyond_those_A": 3.53, "Voronoi_volume_A3": 15.9}, "nearest_atom_to_that_site_now_A": 1.98, "Cu_to_that_A": 3.16, "over_the_lowest_form_eV": {"r²SCAN": 0.02}}, {"form": "C", "Cu": {"height_A": 0.56, "neighbours_A": {"Mo": [2.46, 2.48, 2.66, 2.69, 2.74, 2.82, 2.87, 2.9, 3.01, 3.02, 3.14, 3.19]}, "next_atom_beyond_those_A": 3.84, "Voronoi_volume_A3": 15.5, "from_the_nearest_Mo_site_A": 0.19, "Bader_charge_e": -0.52}, "emptiest_Mo_site_before_it_was_emptied": {"height_A": 0.52, "neighbours_A": {"Mo": [2.45, 2.52, 2.68, 2.74, 2.75, 2.79, 2.9, 2.99, 3.07, 3.15, 3.15, 3.2]}, "next_atom_beyond_those_A": 3.53, "Voronoi_volume_A3": 15.9}, "nearest_atom_to_that_site_now_A": 2.02, "Cu_to_that_A": 5.15, "over_the_lowest_form_eV": {"r²SCAN": 0.38}}, {"form": "D", "Cu": {"height_A": 0.51, "neighbours_A": {"Mo": [2.43, 2.44, 2.59, 2.69, 2.76, 2.78, 2.88, 2.91, 2.92, 2.93, 2.98]}, "next_atom_beyond_those_A": 3.93, "Voronoi_volume_A3": 15.0, "from_the_nearest_Mo_site_A": 0.38, "Bader_charge_e": -0.62}, "emptiest_Mo_site_before_it_was_emptied": {"height_A": 2.58, "neighbours_A": {"Mo": [2.52, 2.64, 2.65, 2.73, 2.73, 2.75, 2.75, 2.85, 3.11, 3.12, 3.15, 3.15, 3.29]}, "next_atom_beyond_those_A": 3.8, "Voronoi_volume_A3": 15.5}, "nearest_atom_to_that_site_now_A": 1.75, "Cu_to_that_A": 2.99, "host_atoms_well_off_their_sites": 1, "over_the_lowest_form_eV": {"r²SCAN": 0.48}}, {"form": "E", "Cu": {"height_A": 2.87, "neighbours_A": {"Mo": [2.45, 2.48, 2.51, 2.66, 2.74, 2.76, 2.83, 2.85, 2.88, 3.0, 3.18]}, "next_atom_beyond_those_A": 3.69, "Voronoi_volume_A3": 14.9, "from_the_nearest_Mo_site_A": 0.32, "Bader_charge_e": -0.59}, "emptiest_Mo_site_before_it_was_emptied": {"height_A": 0.52, "neighbours_A": {"Mo": [2.45, 2.52, 2.68, 2.74, 2.75, 2.79, 2.9, 2.99, 3.07, 3.15, 3.15, 3.2]}, "next_atom_beyond_those_A": 3.53, "Voronoi_volume_A3": 15.9}, "nearest_atom_to_that_site_now_A": 2.07, "Cu_to_that_A": 3.05, "over_the_lowest_form_eV": {"r²SCAN": 0.64}}, {"form": "F", "Cu": {"height_A": 0.65, "neighbours_A": {"Mo": [2.69, 2.69, 2.76, 2.78, 2.85, 2.92, 2.94, 3.02, 3.14, 3.22, 3.24, 3.3, 3.34]}, "next_atom_beyond_those_A": 3.71, "Voronoi_volume_A3": 18.1, "from_the_nearest_Mo_site_A": 0.16, "Bader_charge_e": -0.35}, "emptiest_Mo_site_before_it_was_emptied": {"height_A": 0.52, "neighbours_A": {"Mo": [2.45, 2.52, 2.68, 2.74, 2.75, 2.79, 2.9, 2.99, 3.07, 3.15, 3.15, 3.2]}, "next_atom_beyond_those_A": 3.53, "Voronoi_volume_A3": 15.9}, "nearest_atom_to_that_site_now_A": 2.14, "Cu_to_that_A": 2.76, "over_the_lowest_form_eV": {"r²SCAN": 1.11}}, {"form": "G", "Cu": {"height_A": 2.51, "neighbours_A": {"Mo": [2.68, 2.68, 2.7, 2.75, 2.77, 2.78, 2.79, 2.94, 2.98, 3.04, 3.11, 3.29]}, "next_atom_beyond_those_A": 3.74, "Voronoi_volume_A3": 17.3, "from_the_nearest_Mo_site_A": 0.2, "Bader_charge_e": -0.37}, "emptiest_Mo_site_before_it_was_emptied": {"height_A": 0.52, "neighbours_A": {"Mo": [2.45, 2.52, 2.68, 2.74, 2.75, 2.79, 2.9, 2.99, 3.07, 3.15, 3.15, 3.2]}, "next_atom_beyond_those_A": 3.53, "Voronoi_volume_A3": 15.9}, "nearest_atom_to_that_site_now_A": 2.03, "Cu_to_that_A": 2.36, "over_the_lowest_form_eV": {"r²SCAN": 1.17}}], "lowest_form_over_the_lowest_state_of_Cu_here_eV": {"r²SCAN": 1.07, "PBEsol": 1.14, "RPBE": 1.02}, "main_hops": [{"hop": 1, "between_forms": ["D", "E"], "atoms_that_move_A": [["Cu", 3.29]], "Cu_at_the_top": {"height_A": 1.58, "neighbours_A": {"Mo": [2.44, 2.52, 2.53, 2.56, 2.71, 2.83]}, "next_atom_beyond_those_A": 3.16, "Voronoi_volume_A3": 17.8, "Bader_charge_e": -0.42}, "top_over_its_two_ends_eV": {"r²SCAN": [1.12, 0.96]}, "top_over_the_lowest_form_eV": {"r²SCAN": 1.6}}, {"hop": 2, "between_forms": ["one that isn't listed", "one that isn't listed"], "atoms_that_move_A": [["Mo", 2.94]], "Mo_at_the_top": {"height_A": 1.01, "neighbours_A": {"Mo": [2.53, 2.54, 2.57, 2.6, 2.7, 2.77]}, "next_atom_beyond_those_A": 3.07, "Voronoi_volume_A3": 17.7, "Bader_charge_e": -0.05}, "top_over_the_lowest_form_eV": {"r²SCAN": 1.72}}, {"hop": 3, "between_forms": ["G", "E"], "atoms_that_move_A": [["Mo", 2.74]], "Mo_at_the_top": {"height_A": 0.77, "neighbours_A": {"Cu": [2.34], "Mo": [2.4, 2.54, 2.78, 2.88]}, "next_atom_beyond_those_A": 3.1, "Voronoi_volume_A3": 18.1, "Bader_charge_e": 0.09}, "top_over_its_two_ends_eV": {"r²SCAN": [0.63, 1.15]}, "top_over_the_lowest_form_eV": {"r²SCAN": 1.79}}, {"hop": 4, "between_forms": ["F", "C"], "atoms_that_move_A": [["Cu", 2.91], ["Mo", 2.8]], "Cu_at_the_top": {"height_A": 0.06, "neighbours_A": {"Mo": [2.5, 2.58, 2.6, 2.61, 2.75, 2.9, 2.94]}, "next_atom_beyond_those_A": 3.3, "Voronoi_volume_A3": 17.6, "Bader_charge_e": -0.41}, "top_over_its_two_ends_eV": {"r²SCAN": [0.93, 1.66]}, "top_over_the_lowest_form_eV": {"r²SCAN": 2.04}}], "lowest_route_along_[001]": {"hops_in_a_repeat": 10, "repeat_A": {"[001]": 3.15, "[3-50]": 0.0}, "highest_hop": 3, "migration_barrier_eV": {"r²SCAN": 1.79, "PBEsol": 1.76, "RPBE": 1.68}}, "lowest_route_along_[3-50]": {"hops_in_a_repeat": 22, "repeat_A": {"[001]": 4.73, "[3-50]": 9.19}, "highest_hop": 4, "migration_barrier_eV": {"r²SCAN": 2.04, "PBEsol": 1.88, "RPBE": 1.72}}}, {"defect": "Cu as an interstitial, or on a site beside an interstitial Mo atom", "searched": {"PET-MAD": {"starts": 206, "forms": 47, "paths": 1190}, "r²SCAN": {"forms": 15, "paths": 20, "further_tops_looked_at": 13}}, "forms": [{"form": "A", "Cu": {"height_A": 0.51, "neighbours_A": {"Mo": [2.31, 2.31]}, "next_atom_beyond_those_A": 2.57, "Voronoi_volume_A3": 13.1, "from_the_nearest_Mo_site_A": 1.54, "Bader_charge_e": -0.76}, "over_the_lowest_form_eV": {"r²SCAN": 0.0}}, {"form": "B", "Cu": {"height_A": 2.48, "neighbours_A": {"Mo": [2.31, 2.4, 2.47, 2.64, 2.67, 2.68, 2.72, 2.72]}, "next_atom_beyond_those_A": 2.97, "Voronoi_volume_A3": 14.1, "from_the_nearest_Mo_site_A": 0.87, "Bader_charge_e": -0.61}, "Mo_atom_farthest_off_a_site": {"height_A": 0.77, "neighbours_A": {"Cu": [2.31], "Mo": [2.41, 2.57, 2.63, 2.71, 2.77, 2.79, 2.84, 2.85, 3.06]}, "next_atom_beyond_those_A": 3.46, "Voronoi_volume_A3": 14.3, "from_the_nearest_Mo_site_A": 1.57}, "Cu_to_that_A": 2.31, "host_atoms_well_off_their_sites": 1, "over_the_lowest_form_eV": {"r²SCAN": 0.71}}, {"form": "C", "Cu": {"height_A": 0.66, "neighbours_A": {"Mo": [2.42, 2.51, 2.55, 2.73, 2.75, 2.8, 2.87, 3.0, 3.03, 3.05]}, "next_atom_beyond_those_A": 3.37, "Voronoi_volume_A3": 15.8, "from_the_nearest_Mo_site_A": 0.17, "Bader_charge_e": -0.5}, "Mo_atom_farthest_off_a_site": {"height_A": 0.23, "neighbours_A": {"Mo": [2.33, 2.39, 2.58, 2.7, 2.76, 2.89, 2.92], "Cu": [2.55]}, "next_atom_beyond_those_A": 2.97, "Voronoi_volume_A3": 14.5, "from_the_nearest_Mo_site_A": 1.31}, "Cu_to_that_A": 2.55, "host_atoms_well_off_their_sites": 2, "over_the_lowest_form_eV": {"r²SCAN": 0.85}}, {"form": "D", "Cu": {"height_A": 1.67, "neighbours_A": {"Mo": [2.56, 2.57, 2.59, 2.67, 2.7, 2.74, 2.78, 2.81, 2.88, 3.04, 3.18, 3.28, 3.3]}, "next_atom_beyond_those_A": 4.16, "Voronoi_volume_A3": 15.0, "from_the_nearest_Mo_site_A": 0.2, "Bader_charge_e": -0.51}, "Mo_atom_farthest_off_a_site": {"height_A": 0.23, "neighbours_A": {"Mo": [2.33, 2.4, 2.63, 2.63, 2.7, 2.75, 2.81, 2.88, 3.0, 3.0]}, "next_atom_beyond_those_A": 3.35, "Voronoi_volume_A3": 14.6, "from_the_nearest_Mo_site_A": 1.32}, "Cu_to_that_A": 4.27, "host_atoms_well_off_their_sites": 2, "over_the_lowest_form_eV": {"r²SCAN": 1.23}}, {"form": "E", "Cu": {"height_A": 1.79, "neighbours_A": {"Mo": [2.44, 2.48, 2.55, 2.67, 2.68, 2.71, 2.79, 3.01, 3.02]}, "next_atom_beyond_those_A": 3.1, "Voronoi_volume_A3": 15.1, "from_the_nearest_Mo_site_A": 0.31, "Bader_charge_e": -0.56}, "Mo_atom_farthest_off_a_site": {"height_A": 0.77, "neighbours_A": {"Mo": [2.35, 2.39, 2.58, 2.7, 2.71, 2.73, 2.77, 2.82, 2.9, 3.02]}, "next_atom_beyond_those_A": 3.47, "Voronoi_volume_A3": 14.4, "from_the_nearest_Mo_site_A": 1.62}, "Cu_to_that_A": 4.53, "host_atoms_well_off_their_sites": 1, "over_the_lowest_form_eV": {"r²SCAN": 1.25}}, {"form": "F", "Cu": {"height_A": 1.7, "neighbours_A": {"Mo": [2.58, 2.59, 2.66, 2.67, 2.7, 2.73, 2.84, 2.89, 2.93, 2.93, 3.16, 3.2]}, "next_atom_beyond_those_A": 3.45, "Voronoi_volume_A3": 15.5, "from_the_nearest_Mo_site_A": 0.13, "Bader_charge_e": -0.42}, "Mo_atom_farthest_off_a_site": {"height_A": 0.22, "neighbours_A": {"Mo": [2.33, 2.4, 2.61, 2.63, 2.69, 2.76, 2.78], "Cu": [2.67]}, "next_atom_beyond_those_A": 2.97, "Voronoi_volume_A3": 14.3, "from_the_nearest_Mo_site_A": 1.36}, "Cu_to_that_A": 2.67, "host_atoms_well_off_their_sites": 2, "over_the_lowest_form_eV": {"r²SCAN": 1.27}}], "lowest_form_over_the_lowest_state_of_Cu_here_eV": {"r²SCAN": 0.64, "PBEsol": 0.64, "RPBE": 0.66}, "main_hops": [{"hop": 1, "between_forms": ["A", "C"], "atoms_that_move_A": [["Cu", 2.53], ["Mo", 2.36], ["Mo", 1.2]], "Cu_at_the_top": {"height_A": 0.41, "neighbours_A": {"Mo": [2.37, 2.4, 2.44, 2.47, 2.63, 2.64, 2.74, 2.79, 3.05]}, "next_atom_beyond_those_A": 3.61, "Voronoi_volume_A3": 14.0, "Bader_charge_e": -0.66}, "top_over_its_two_ends_eV": {"r²SCAN": [1.63, 0.78]}, "top_over_the_lowest_form_eV": {"r²SCAN": 1.63}}, {"hop": 2, "between_forms": ["D", "B"], "atoms_that_move_A": [["Mo", 2.69], ["Cu", 2.67], ["Mo", 1.48], ["Mo", 1.21]], "Cu_at_the_top": {"height_A": 1.93, "neighbours_A": {"Mo": [2.36, 2.46, 2.53, 2.58, 2.74, 2.74]}, "next_atom_beyond_those_A": 3.05, "Voronoi_volume_A3": 15.5, "Bader_charge_e": -0.54}, "top_over_its_two_ends_eV": {"r²SCAN": [0.58, 1.11]}, "top_over_the_lowest_form_eV": {"r²SCAN": 1.81}}, {"hop": 3, "between_forms": ["F", "E"], "atoms_that_move_A": [["Mo", 2.52], ["Mo", 2.42], ["Mo", 1.68], ["Mo", 1.11]], "Mo_at_the_top": {"height_A": 1.75, "neighbours_A": {"Mo": [2.42, 2.42, 2.53, 2.64, 2.69, 2.78, 2.81, 2.89], "Cu": [2.61]}, "next_atom_beyond_those_A": 3.28, "Voronoi_volume_A3": 14.6, "Bader_charge_e": -0.16}, "top_over_its_two_ends_eV": {"r²SCAN": [0.8, 0.82]}, "top_over_the_lowest_form_eV": {"r²SCAN": 2.07}}], "lowest_route_along_[001]": {"hops_in_a_repeat": 5, "repeat_A": {"[001]": 3.15, "[3-50]": 0.0}, "highest_hop": 1, "migration_barrier_eV": {"r²SCAN": 1.63, "PBEsol": 1.55, "RPBE": 1.44}}, "lowest_route_along_[3-50]": {"hops_in_a_repeat": 14, "repeat_A": {"[001]": 1.58, "[3-50]": 9.19}, "highest_hop": 3, "migration_barrier_eV": {"r²SCAN": 2.07, "PBEsol": 1.95, "RPBE": 1.79}}}], "result": {"in the perfect crystal": {"carried_in_r²SCAN_by": "Cu in place of Mo, with one Mo vacancy", "activation_energy_eV": {"r²SCAN": 4.23, "PBEsol": 4.05, "RPBE": 3.81}}, "along [001]": {"carried_in_r²SCAN_by": "Cu as an interstitial, or on a site beside an interstitial Mo atom", "activation_energy_eV": {"r²SCAN": 2.27, "PBEsol": 2.19, "RPBE": 2.1}}, "along [3-50]": {"carried_in_r²SCAN_by": "Cu as an interstitial, or on a site beside an interstitial Mo atom", "activation_energy_eV": {"r²SCAN": 2.71, "PBEsol": 2.6, "RPBE": 2.45}}, "segregation_energy_eV_negative_if_bound": {"r²SCAN": -0.92, "PBEsol": -0.8, "RPBE": -0.77}, "easiest_top_over_the_lowest_state_in_the_perfect_crystal_eV": {"r²SCAN": 1.35, "PBEsol": 1.39, "RPBE": 1.33}, "easiest_direction_less_the_perfect_crystal_eV": {"r²SCAN": -1.96, "PBEsol": -1.87, "RPBE": -1.71}, "agreement": "The methods agree on the sign. In r²SCAN, PBEsol and RPBE the activation energy is lower along the boundary. They span 0.25 eV, or 13% of the largest.", "with_the_segregation_energy_counted": {"about": "That difference plus the segregation energy is the change in the activation energy of the flux of Cu, while it's dilute and in equilibrium with the perfect crystal. A strongly bound one soon fills its sites, and then gains less.", "easiest_direction_less_the_perfect_crystal_eV": {"r²SCAN": -2.88, "PBEsol": -2.66, "RPBE": -2.48}, "agreement": "The methods agree on the sign. In r²SCAN, PBEsol and RPBE that flux has a lower activation energy along the boundary. They span 0.40 eV, or 14% of the largest."}, "log10_rates": {"about": "The common logarithm of (kT/h) exp(−E/kT), per second, with that activation energy as E. The prefactor is assumed, and entropies and correlation are left out, so it may be off by a few powers of ten.", "at_100_C": {"easiest direction": {"r²SCAN": -17.8, "PBEsol": -16.7, "RPBE": -15.5, "spread": 2.3}, "perfect crystal": {"r²SCAN": -44.2, "PBEsol": -41.8, "RPBE": -38.6, "spread": 5.6}}, "at_400_C": {"easiest direction": {"r²SCAN": -3.8, "PBEsol": -3.2, "RPBE": -2.6, "spread": 1.2}, "perfect crystal": {"r²SCAN": -18.5, "PBEsol": -17.2, "RPBE": -15.4, "spread": 3.1}}}}, "structures": {"of": "Cu as an interstitial, or on a site beside an interstitial Mo atom, at the boundary, relaxed in r²SCAN", "cell_A": [[9.4523, 0.0, 0.0], [4.7262, 9.186, 0.0], [0.0, 0.0, 26.3686]], "boundary_at_z_A": 13.18, "symbols": "Mo Mo Mo Mo Mo Mo Mo Mo Mo Mo Mo Mo Mo Mo Mo Mo Mo Mo Mo Mo Mo Mo Mo Mo Mo Mo Mo Mo Mo Mo Mo Mo Mo Mo Mo Mo Mo Mo Mo Mo Mo Mo Mo Mo Mo Mo Mo Mo Mo Mo Mo Mo Mo Mo Mo Mo Mo Mo Mo Mo Mo Mo Mo Mo Mo Mo Mo Mo Mo Mo Mo Mo Mo Mo Mo Mo Mo Mo Mo Mo Mo Mo Mo Mo Mo Mo Mo Mo Mo Mo Mo Mo Mo Mo Mo Mo Mo Mo Mo Mo Mo Mo Mo Mo Mo Mo Mo Mo Mo Mo Mo Mo Mo Mo Mo Mo Mo Mo Mo Mo Mo Mo Mo Mo Mo Mo Mo Mo Mo Mo Mo Mo Mo Mo Mo Mo Mo Mo Mo Mo Mo Mo Mo Mo Cu", "lowest_form_A": [[0.13, 4.9, 0.52], [1.66, 7.1, 0.65], [2.12, 0.15, 1.61], [0.5, 2.29, 1.95], [-0.29, 6.89, 24.42], [1.33, 4.75, 24.76], [2.45, 2.51, 25.72], [0.92, 0.31, 25.84], [3.28, 4.9, 0.52], [4.81, 7.1, 0.65], [5.27, 0.15, 1.61], [3.65, 2.29, 1.95], [2.86, 6.89, 24.42], [4.48, 4.75, 24.76], [5.6, 2.51, 25.72], [4.07, 0.31, 25.84], [6.44, 4.9, 0.52], [7.96, 7.1, 0.65], [8.42, 0.15, 1.61], [6.8, 2.29, 1.95], [6.01, 6.89, 24.42], [7.63, 4.75, 24.76], [8.75, 2.51, 25.72], [7.22, 0.31, 25.84], [1.91, 4.43, 2.57], [0.35, 6.62, 3.02], [-1.14, 8.74, 3.63], [2.01, 1.75, 4.16], [0.42, 3.9, 4.68], [1.99, 6.05, 5.22], [0.43, 8.19, 5.75], [0.44, 1.18, 6.29], [2.0, 3.34, 6.85], [0.44, 5.5, 7.37], [-1.12, 7.64, 7.91], [2.03, 0.62, 8.46], [0.43, 2.76, 8.99], [1.99, 4.96, 9.52], [0.51, 7.07, 10.11], [0.53, 0.05, 10.57], [0.27, 4.38, 11.58], [-0.83, 6.64, 12.56], [0.79, 8.76, 12.64], [1.34, 4.35, 13.77], [-0.3, 2.13, 13.94], [-0.58, 9.11, 14.76], [1.04, 6.95, 15.17], [-0.41, 4.82, 15.8], [1.1, 2.62, 16.39], [2.68, 0.43, 16.9], [-0.46, 7.48, 17.38], [1.13, 5.33, 17.93], [-0.44, 3.15, 18.47], [1.13, 0.98, 19.02], [1.14, 8.01, 19.53], [-0.43, 5.85, 20.08], [1.15, 3.68, 20.61], [2.72, 1.52, 21.16], [-0.42, 8.54, 21.69], [1.19, 6.39, 22.21], [-0.38, 4.18, 22.73], [1.1, 2.06, 23.35], [1.1, 9.05, 23.8], [5.06, 4.43, 2.57], [3.5, 6.62, 3.03], [2.01, 8.74, 3.62], [5.17, 1.75, 4.16], [3.57, 3.9, 4.68], [5.14, 6.05, 5.21], [3.58, 8.2, 5.77], [3.58, 1.18, 6.29], [5.16, 3.35, 6.83], [3.58, 5.5, 7.37], [2.03, 7.64, 7.92], [5.18, 0.6, 8.4], [3.58, 2.77, 8.96], [5.14, 4.99, 9.49], [3.66, 7.07, 10.13], [3.7, 0.06, 10.54], [5.29, 2.27, 10.91], [3.42, 4.34, 11.54], [2.34, 6.59, 12.49], [3.9, 8.85, 12.66], [4.48, 4.23, 13.74], [2.55, 2.15, 14.42], [2.59, 9.08, 14.76], [4.19, 6.93, 15.16], [2.75, 4.84, 15.83], [4.3, 2.61, 16.33], [5.83, 0.46, 16.84], [2.68, 7.48, 17.39], [4.29, 5.32, 17.92], [2.72, 3.15, 18.48], [4.29, 0.98, 19.01], [4.29, 8.01, 19.53], [2.73, 5.85, 20.08], [4.3, 3.68, 20.61], [5.87, 1.51, 21.16], [2.73, 8.54, 21.69], [4.34, 6.39, 22.21], [2.77, 4.18, 22.74], [4.25, 2.06, 23.35], [4.25, 9.04, 23.8], [8.21, 4.43, 2.57], [6.65, 6.62, 3.03], [5.16, 8.74, 3.63], [8.32, 1.75, 4.16], [6.72, 3.9, 4.68], [8.29, 6.05, 5.21], [6.73, 8.2, 5.77], [6.74, 1.17, 6.28], [8.32, 3.34, 6.84], [6.74, 5.51, 7.37], [5.18, 7.65, 7.92], [8.34, 0.62, 8.46], [6.76, 2.78, 8.92], [8.3, 4.97, 9.52], [6.81, 7.09, 10.12], [6.85, 0.06, 10.55], [8.22, 2.22, 11.29], [6.59, 4.42, 11.53], [5.48, 6.57, 12.74], [7.02, 8.79, 12.66], [7.65, 4.3, 13.73], [6.1, 2.12, 14.04], [5.72, 9.09, 14.78], [7.35, 6.95, 15.16], [5.89, 4.81, 15.77], [7.45, 2.6, 16.29], [8.97, 0.46, 16.86], [5.84, 7.47, 17.38], [7.44, 5.32, 17.92], [5.87, 3.15, 18.46], [7.43, 0.98, 19.01], [7.44, 8.0, 19.54], [5.88, 5.85, 20.08], [7.45, 3.68, 20.6], [9.02, 1.51, 21.17], [5.88, 8.54, 21.69], [7.49, 6.39, 22.21], [5.92, 4.18, 22.73], [7.4, 2.06, 23.34], [7.4, 9.04, 23.8], [1.86, 2.22, 11.21], [3.95, 1.6, 12.67]], "top_of_the_easiest_route_A": [[0.13, 4.9, 0.52], [1.66, 7.1, 0.65], [2.12, 0.15, 1.61], [0.5, 2.29, 1.95], [-0.29, 6.89, 24.42], [1.33, 4.75, 24.76], [2.45, 2.51, 25.72], [0.92, 0.31, 25.84], [3.28, 4.9, 0.52], [4.81, 7.1, 0.65], [5.27, 0.15, 1.61], [3.65, 2.29, 1.95], [2.86, 6.89, 24.42], [4.48, 4.75, 24.76], [5.6, 2.51, 25.72], [4.07, 0.31, 25.84], [6.44, 4.9, 0.52], [7.96, 7.1, 0.65], [8.42, 0.15, 1.61], [6.8, 2.29, 1.95], [6.01, 6.89, 24.42], [7.63, 4.75, 24.76], [8.75, 2.51, 25.72], [7.22, 0.31, 25.84], [1.88, 4.41, 2.56], [0.31, 6.6, 3.02], [-1.18, 8.71, 3.63], [1.96, 1.72, 4.17], [0.36, 3.85, 4.69], [1.92, 6.0, 5.2], [0.35, 8.15, 5.76], [0.35, 1.13, 6.3], [1.9, 3.27, 6.86], [0.32, 5.42, 7.38], [-1.24, 7.55, 7.88], [1.92, 0.55, 8.46], [0.28, 2.68, 9.05], [1.83, 4.84, 9.53], [0.37, 7.01, 10.12], [0.4, -0.05, 10.47], [0.11, 4.33, 11.61], [-0.48, 6.75, 12.83], [1.02, 9.03, 12.72], [1.37, 4.38, 13.76], [-0.22, 2.23, 14.04], [-0.33, 9.22, 14.89], [1.24, 7.05, 15.22], [-0.28, 4.91, 15.81], [1.29, 2.72, 16.32], [2.83, 0.56, 16.88], [-0.32, 7.55, 17.42], [1.26, 5.4, 17.93], [-0.32, 3.22, 18.46], [1.25, 1.06, 19.01], [1.24, 8.08, 19.54], [-0.34, 5.9, 20.09], [1.23, 3.73, 20.61], [2.79, 1.56, 21.16], [-0.36, 8.58, 21.69], [1.24, 6.42, 22.21], [-0.34, 4.21, 22.73], [1.14, 2.08, 23.35], [1.12, 9.06, 23.8], [5.04, 4.41, 2.57], [3.46, 6.6, 3.02], [1.97, 8.71, 3.62], [5.11, 1.72, 4.17], [3.5, 3.85, 4.68], [5.07, 6.0, 5.2], [3.5, 8.15, 5.75], [3.49, 1.13, 6.3], [5.05, 3.27, 6.84], [3.47, 5.41, 7.35], [1.89, 7.57, 7.88], [5.06, 0.56, 8.45], [3.42, 2.66, 9.04], [4.97, 4.83, 9.48], [3.44, 7.01, 9.95], [3.53, -0.16, 10.5], [4.83, 2.15, 11.32], [3.2, 4.23, 11.62], [2.1, 6.64, 12.48], [4.04, 8.98, 12.66], [4.57, 4.34, 13.78], [2.93, 2.32, 14.22], [2.79, 9.22, 14.77], [4.42, 7.07, 15.05], [2.88, 4.94, 15.81], [4.45, 2.72, 16.35], [6.0, 0.56, 16.88], [2.84, 7.57, 17.38], [4.41, 5.41, 17.92], [2.83, 3.23, 18.47], [4.39, 1.06, 19.02], [4.39, 8.07, 19.52], [2.82, 5.91, 20.08], [4.38, 3.73, 20.61], [5.94, 1.56, 21.17], [2.79, 8.58, 21.69], [4.39, 6.43, 22.21], [2.81, 4.22, 22.73], [4.29, 2.08, 23.35], [4.28, 9.07, 23.8], [8.19, 4.41, 2.56], [6.62, 6.6, 3.02], [5.12, 8.71, 3.62], [8.26, 1.72, 4.17], [6.66, 3.85, 4.68], [8.22, 6.0, 5.2], [6.65, 8.15, 5.76], [6.64, 1.13, 6.3], [8.2, 3.28, 6.86], [6.62, 5.41, 7.35], [5.06, 7.56, 7.86], [8.22, 0.58, 8.43], [6.58, 2.7, 9.03], [8.14, 4.86, 9.52], [6.64, 6.96, 10.0], [6.73, 0.0, 10.48], [7.96, 2.19, 11.33], [6.39, 4.36, 11.62], [4.66, 6.38, 12.07], [6.6, 7.56, 12.73], [7.71, 4.43, 13.72], [6.13, 2.25, 14.1], [5.97, 9.28, 14.68], [7.55, 7.06, 15.3], [6.04, 4.9, 15.81], [7.6, 2.71, 16.31], [9.15, 0.55, 16.83], [5.97, 7.58, 17.37], [7.56, 5.39, 17.94], [5.98, 3.22, 18.47], [7.56, 1.06, 19.01], [7.54, 8.07, 19.54], [5.96, 5.91, 20.08], [7.53, 3.73, 20.61], [9.09, 1.56, 21.16], [5.94, 8.58, 21.69], [7.54, 6.42, 22.21], [5.96, 4.22, 22.73], [7.44, 2.08, 23.35], [7.42, 9.06, 23.8], [1.64, 2.09, 11.43], [3.19, 0.42, 12.78]]}, "notes_on_the_results": {"doubts": ["For Cu as an interstitial, or on a site beside an interstitial Mo atom, at the boundary: at its highest point along [001] the two sides have sheared by 0.4 Å, which one defect couldn't do to a wide boundary, so that barrier may depend on the cell's width.", "For Cu as an interstitial, or on a site beside an interstitial Mo atom, at the boundary: its highest hop along [3-50] moves 4 atoms at once, by 7.7 Å in all, in a cell only 9.5 Å wide, so its barrier may depend on that width."]}, "run_times": ["search for forms and paths on the learned potential PET-MAD, 50 runs (127 to 145 atoms): 2 to 2,870 s each on 8 vCPUs (AMD EPYC, AMD EPYC 9755, Intel Xeon).", "search for forms and paths on the learned potential PET-MAD, 2 runs (143 to 145 atoms): 2,032 to 2,838 s each on 16 vCPUs (Intel Xeon).", "force constants on the learned potential PET-MAD, from which DFT's optimiser starts, 26 runs (143 to 145 atoms): 34 to 251 s each on 8 vCPUs (AMD EPYC, Intel Xeon).", "r²SCAN relaxations of forms, paths and saddles in the DFT code, 35 runs (143 to 145 atoms): 12 to 205 s each on one H100.", "r²SCAN single point, with a search for lower electronic states, in the DFT code, 28 runs (127 to 145 atoms): 35 to 64 s each on one H100.", "PBEsol stresses of the perfect crystal, for its lattice, in the DFT code (1 atoms): 5 s on 16 vCPUs (AMD EPYC).", "PBEsol single point, with a search for lower electronic states, in the DFT code, 14 runs (127 to 145 atoms): 23 to 28 s each on one H100.", "RPBE stresses of the perfect crystal, for its lattice, in the DFT code (1 atoms): 4 s on 16 vCPUs (AMD EPYC).", "RPBE single point, with a search for lower electronic states, in the DFT code, 14 runs (127 to 145 atoms): 14 to 35 s each on one H100.", "r²SCAN single point, with a search for lower electronic states, in the DFT code (144 atoms): 51 s on one H200.", "r²SCAN relaxations of forms, paths and saddles in the DFT code, 29 runs (127 to 129 atoms): 43 to 10,840 s each on 8 vCPUs (AMD EPYC, AMD EPYC 9755, Intel Xeon, Intel Xeon 6975P-C).", "r²SCAN single point, with a search for lower electronic states, in the DFT code (128 atoms): 265 s on 16 vCPUs (AMD EPYC).", "PBEsol single point, with a search for lower electronic states, in the DFT code (128 atoms): 26 s on one H200.", "RPBE single point, with a search for lower electronic states, in the DFT code (128 atoms): 15 s on one H200."]}